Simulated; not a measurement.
{"formula": "HfTiMoAl", "space_group": "P4mm", "property": "orbital make-up of the electronic states", "method": {"name": "r²SCAN, with Löwdin's projections of the states", "program": "our DFT code", "known_error": "In our tests on 61 crystals, our DFT code and VASP agreed within 0.05 eV on a centre and 1 point on a share nine times in ten, but another choice of orbitals often changes a share by 10 to 60% of itself, and typically moves a centre by 0.1 eV, or by 0.3 for an early metal's d and 0.7 for a metal's p."}, "notes": ["Our DFT code projects the states on free atoms' orbitals, made orthogonal by Löwdin's method, and our own script averages over energy, so counts and shares are approximate.", "A shell's centre is the mean energy of the middle 80% of its filled states, over all its element's atoms, and its marks are the means around their 10% and 90% points. Its count includes its share of the bonds, so a formally empty shell has one too.", "Energies are from the Fermi level, and states are counted down to −17 eV. A shell may have gaps between its marks, so its centre is a mean and needn't be a level. Weight in a distant band can pull a mark far out, and the centre too.", "Densities of states are of both spins, and are converged to about 5%, except beside narrow peaks and in dips. Those at the Fermi level are averaged over about 0.1 eV, so beside a steep edge they take in its tail.", "The rest of the states lies in shells that aren't named, such as most elements' outer s, or in no orbital, as between the atoms. Most metals' empty p shells aren't projected on, so their neighbours' counts and shares take in part of that weight.", "These states are calculated without spin–orbit coupling, which would split Hf 5d."], "structure": {"cell": {"a": 3.32, "c": 6.298}, "sites": [["Hf", "1a", 0, 0, 0], ["Ti", "1a", 0, 0, 0.4718], ["Mo", "1b", 0.5, 0.5, 0.251], ["Al", "1b", 0.5, 0.5, 0.7172]], "relaxed_in": "r²SCAN", "starting_structure": "a calculated one from the Alexandria database"}, "values": {"filled_shells": {"Hf 5d": {"electrons_per_atom": 3.0, "centre_eV": -1.94, "lower_mark_eV": -4.2, "upper_mark_eV": -0.5}, "Ti 3d": {"electrons_per_atom": 2.8, "centre_eV": -1.5, "lower_mark_eV": -3.4, "upper_mark_eV": -0.4}, "Mo 4d": {"electrons_per_atom": 5.4, "centre_eV": -1.71, "lower_mark_eV": -3.3, "upper_mark_eV": -0.6}, "Al 3p": {"electrons_per_atom": 2.4, "centre_eV": -2.52, "lower_mark_eV": -5.6, "upper_mark_eV": -0.5}}, "states_at_the_fermi_level_per_eV_per_atom": 0.54, "mean_states_per_eV_per_atom_in_ranges_from_the_fermi_level": {"−1.5 to 0 eV": 1.15, "−0.3 to 0 eV": 0.68, "0 to 0.3 eV": 0.54, "0 to 1.5 eV": 0.57}, "shares_at_the_fermi_level_percent": {"Mo 4d": 31, "Ti 3d": 26, "Hf 5d": 21, "Al 3p": 13, "the rest": 8}, "states_at_the_fermi_level_per_eV_per_atom_of_its_element": {"Hf 5d": 0.46, "Ti 3d": 0.56, "Mo 4d": 0.67, "Al 3p": 0.29}}, "ground_state": {"method": "r²SCAN", "program": "our DFT code", "energy_above_hull_meV_per_atom": 14, "magnetic_order": "none"}, "notes_on_the_results": {"notes": ["Within 1.5 eV of the Fermi level the density of states, per eV and atom and averaged over about 0.1 eV, is highest (1.68) at −1.30 eV. It stays above half of that from −1.68 to −0.33 eV, which reaches beyond those 1.5 eV. Within 1.5 eV of the Fermi level it is lowest (0.36) at +0.55 eV."]}, "run_times": {"this_property": ["Our DFT code, r²SCAN single point with density of states (4 atoms, 726 k-points, 4,400-point k-mesh for the density of states): 41 s on 4 vCPUs (AMD EPYC)."]}}